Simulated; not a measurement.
{"formula": "Ni2RuIr", "space_group": "I-4m2", "property": "electric field gradients and quadrupole couplings", "method": {"name": "r²SCAN", "program": "our DFT code", "known_error": "These runs use's own PAW data, which differ from the ground state's."}, "notes": ["The gradients are for atoms at rest. Vzz is the tensor's principal value of largest size. A coupling is the size of eQVzz/h, for the isotope's tabulated quadrupole moment Q (Stone, IAEA, INDC(NDS)-0833, 2021). A site's number counts its element's sites in the structure's order.", "Spin–orbit coupling is left out, which can move the gradients at and beside Ir. In our tests it moved some heavy elements' by next to nothing, and Bi's in Bi₂Se₃ by over half."], "caution": "Some of these results are doubtful; see the notes after them.", "values": {"sites": {"Ni1": {"Vzz_1e21_V_per_m2": -0.88, "asymmetry": 0.0, "isotope": "61Ni", "quadrupole_coupling_size_MHz": 3.45, "highest_NQR_line_MHz": 1.73}, "Ni2": {"Vzz_1e21_V_per_m2": -1.14, "asymmetry": 0.0, "isotope": "61Ni", "quadrupole_coupling_size_MHz": 4.46, "highest_NQR_line_MHz": 2.23}, "Ru": {"Vzz_1e21_V_per_m2": -0.36, "asymmetry": 0.0, "isotope": "101Ru", "quadrupole_coupling_size_MHz": 4.03, "highest_NQR_line_MHz": 1.21}, "Ir": {"Vzz_1e21_V_per_m2": -2.87, "asymmetry": 0.0, "Vzz_axis": "along c", "isotope": "191Ir", "quadrupole_coupling_size_MHz": 56.5, "highest_NQR_line_MHz": 28.3}}}, "structure": {"cell": {"a": 3.609, "c": 7.48}, "sites": [["Ni", "2a", 0, 0, 0], ["Ni", "2c", 0, 0.5, 0.25], ["Ru", "2b", 0, 0, 0.5], ["Ir", "2d", 0, 0.5, 0.75]], "relaxed_in": "r²SCAN", "starting_structure": "a calculated one from the Alexandria database"}, "ground_state": {"method": "r²SCAN", "program": "our DFT code", "energy_above_hull_meV_per_atom": 41, "magnetic_order": "none"}, "notes_on_the_results": {"notes": ["By Löwdin's projections in our DFT code, Ir's d orbitals hold 7.91 electrons, and dxy + dx²−y² − (dxz + dyz)/2 − dz² is +0.07, with z along the axis of Vzz. These counts move charge from anions to cations, so they compare only between sites with like neighbours, and to about 0.03 electron. A positive imbalance makes Vzz more positive, but uneven p orbitals, which aren't counted, often outweigh it.", "The gradient at Ir is less sure than the known error says.", "The gradient at Ni1 and Ni2 is less sure than the known error says. In our repeats of gradients over 0.3 × 10²¹ V/m² that passed our other checks, our DFT code's and VASP's sizes differed by over a quarter at 17 of 48 sites of Ni, against 4% of the sites of most other elements.", "At Ni1, Ni2 and Ru, a coarser mesh of k-points may change the gradient by up to a quarter, or by 0.04 × 10²¹ V/m² where it is small."]}, "run_times": {"this_property": ["Our DFT code, r²SCAN single point with electric field gradients (4 atoms, 21,296 k-points): 3.2 min on 4 vCPUs (Intel Xeon).", "Our DFT code, r²SCAN single point with electric field gradients on a coarser k-mesh as a check (4 atoms, 8,192 k-points): 63 s on 4 vCPUs (Intel Xeon).", "Our DFT code, r²SCAN single point (4 atoms, 4,500 k-points): 44 s on 4 vCPUs (AMD EPYC).", "Together these used 20 vCPU-minutes."]}}